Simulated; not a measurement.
{"series": "Core levels after adsorption of the hydrides of Si, P, S and Cl on amorphous Al₂O₃ with 7.2 F per nm²", "what_changes": "the element", "about": "These values are gathered from the members' own records, and the series may have further members that aren't given here. A pair of members is compared in the methods that have both. The methods disagree on it if two put it in opposite orders, each by more than any stated margin, and it's otherwise too close to tell if one is within that margin. Signs are counted likewise. A percentage is null where the mean size is within the margin. Agreement between methods doesn't show that they're right.", "quantities": [{"quantity": "shift of the named atom's line from the free molecule's, in eV", "methods_and_checks": ["Plane-wave PAW DFT in VASP 6.6.1, as the difference of total energies with and without a core hole, corrected on a surface for the hole's periodic images. Each functional takes the same structure, which r²SCAN+rVV10 in our DFT code relaxed, mostly from a learned potential's proposal. Each element's binding energies are tied to one measured line, so the functionals' agreement on their size shows little, and it's their changes between members that test them. The runs have a frozen core, and on our test molecules r²SCAN's 2p shifts of Al, Si, P and S were on average 6 to 7% larger than all-electron PySCF's, by up to 0.6 eV, and some metals' were off by as large a share or more. A small shift whose initial- and final-state parts nearly cancel can be off by a larger one. A member with unlike atoms of an element gives the sort that its note names. Unless the quantity names an element, that atom can be of another element from one member to the next, as the one that binds comes first. Outside metals each face has its own zero, its vacuum level, so a change of binding energy between faces includes that of their potentials, and spectra wouldn't show it as it stands. Members can differ in their site and coverage, and their own records have the known errors."], "members": [{"member": "PH3", "note": "2p3/2 of P in PH3, bonded to 3 H, and to Al of the surface; counted from free PH3's P bonded to 3 H; its sort is unchecked against measurements", "r²SCAN": 1.37, "HSE06": 1.42, "PBEsol": 1.28}, {"member": "H2S", "note": "2p3/2 of S in H2S, bonded to 2 H, and to Al of the surface; counted from free H2S's S bonded to 2 H; its sort is unchecked against measurements", "r²SCAN": 0.93, "HSE06": 0.99, "PBEsol": 0.83}, {"member": "HCl", "note": "2p3/2 of Cl in HCl, bonded to H, and to Al of the surface; counted from free HCl's Cl bonded to H; its sort is unchecked against measurements", "r²SCAN": -0.29, "HSE06": -0.26, "PBEsol": -0.38}], "agreement": {"margin": 0.1, "all methods": {"on_each_member's_sign": {"agree": 3, "disagree": 0}, "on_each_pair's_order": {"agree": 3, "disagree": 0}}, "HSE06 against r²SCAN": {"on_each_member's_sign": {"agree": 3, "disagree": 0}, "on_each_pair's_order": {"agree": 3, "disagree": 0}, "mean_difference": 0.0467, "mean_absolute_difference_as_percent_of_the_mean_size": 5.4, "mean_absolute_difference_in_changes_between_members_as_percent_of_their_mean_size": 1.8}, "PBEsol against r²SCAN": {"on_each_member's_sign": {"agree": 3, "disagree": 0}, "on_each_pair's_order": {"agree": 3, "disagree": 0}, "mean_difference": -0.0933, "mean_absolute_difference_as_percent_of_the_mean_size": 10.8, "mean_absolute_difference_in_changes_between_members_as_percent_of_their_mean_size": 0.6}}}, {"quantity": "shift from the substrate's own line, of a surface atom that the species has changed, in eV", "methods_and_checks": ["Plane-wave PAW DFT in VASP 6.6.1, as the difference of total energies with and without a core hole, corrected on a surface for the hole's periodic images. Each functional takes the same structure, which r²SCAN+rVV10 in our DFT code relaxed, mostly from a learned potential's proposal. Each element's binding energies are tied to one measured line, so the functionals' agreement on their size shows little, and it's their changes between members that test them. The runs have a frozen core, and on our test molecules r²SCAN's 2p shifts of Al, Si, P and S were on average 6 to 7% larger than all-electron PySCF's, by up to 0.6 eV, and some metals' were off by as large a share or more. A small shift whose initial- and final-state parts nearly cancel can be off by a larger one. A member with unlike atoms of an element gives the sort that its note names. Unless the quantity names an element, that atom can be of another element from one member to the next, as the one that binds comes first. Outside metals each face has its own zero, its vacuum level, so a change of binding energy between faces includes that of their potentials, and spectra wouldn't show it as it stands. Members can differ in their site and coverage, and their own records have the known errors."], "members": [{"member": "PH3", "note": "2p3/2 of surface Al bonded to F and 4 O, and to P of the species; its sort is unchecked against measurements", "r²SCAN": 0.54, "HSE06": 0.52, "PBEsol": 0.49}, {"member": "H2S", "note": "2p3/2 of surface Al bonded to F and 4 O, and to S of the species; its sort is unchecked against measurements", "r²SCAN": 0.56, "HSE06": 0.54, "PBEsol": 0.5}, {"member": "HCl", "note": "2p3/2 of surface Al bonded to F and 4 O, and to Cl of the species; its sort is unchecked against measurements", "r²SCAN": 0.75, "HSE06": 0.74, "PBEsol": 0.67}], "agreement": {"margin": 0.1, "all methods": {"on_each_member's_sign": {"agree": 3, "disagree": 0}, "on_each_pair's_order": {"agree": 2, "disagree": 0, "too_close_to_tell": 1}}, "HSE06 against r²SCAN": {"on_each_member's_sign": {"agree": 3, "disagree": 0}, "on_each_pair's_order": {"agree": 2, "disagree": 0, "too_close_to_tell": 1}, "mean_difference": -0.0167, "mean_absolute_difference_as_percent_of_the_mean_size": 2.7, "mean_absolute_difference_in_changes_between_members_as_percent_of_their_mean_size": 4.8}, "PBEsol against r²SCAN": {"on_each_member's_sign": {"agree": 3, "disagree": 0}, "on_each_pair's_order": {"agree": 2, "disagree": 0, "too_close_to_tell": 1}, "mean_difference": -0.0633, "mean_absolute_difference_as_percent_of_the_mean_size": 10.3, "mean_absolute_difference_in_changes_between_members_as_percent_of_their_mean_size": 14.3}}}]}